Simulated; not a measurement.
{"formula": "Zn4Al", "space_group": "I4/m", "property": "relaxed structure and formation energy", "method": {"name": "r²SCAN", "program": "dft", "known_error": "On alloys and other crystals with few anions or none in our tests, it missed measured formation enthalpies by 0.05 eV per atom and volumes by 1.5% on average. Its competing phases and elements may have used any of our builds. Put on one zero, their energies agreed within 0.13 meV per atom in nine of ten, but about one magnetic run in fifty ended in another state."}, "notes": ["The hull is built from a list of measured and predicted phases of these elements, in the same method. Most of those were relaxed by a learned potential and then loosely by DFT, which in a few left the potential's cell as it was.", "The states at the Fermi level are averaged over about 0.1 eV.", "The formation energy is relative to hcp Zn and fcc Al."], "caution": "Some of these results are doubtful; see the notes after them.", "structure": {"cell": {"a": 6.157, "c": 3.895}, "sites": [["Zn", "8h", 0.199, 0.4009, 0], ["Al", "2a", 0, 0, 0]], "relaxed_in": "r²SCAN", "before_relaxation": {"source": "a calculated one from the Alexandria database", "space_group": "C2/m", "cell": {"a": 8.441, "b": 3.827, "c": 6.096, "beta": 127.09}, "sites": [["Zn", "4i", 0.1981, 0, 0.7954], ["Zn", "4i", 0.3998, 0, 0.5989], ["Al", "2a", 0, 0, 0]]}}, "values": {"formation_energy_eV_per_atom": 0.038, "energy_above_hull_meV_per_atom": 38, "cohesive_energy_eV_per_atom": 1.86, "band_gap_eV": 0.0, "states_at_fermi_level_per_eV_per_atom": 0.28, "unenhanced_sommerfeld_coefficient_mJ_per_K2_per_mol_of_atoms": 0.67, "density_g_per_cm3": 6.49, "volume_Å3_per_atom": 14.77, "magnetic_order": "none", "dimensions_of_bonding": 3, "is_polar": false, "nearest_neighbours_Å": {"Zn–Zn": 2.74, "Zn–Al": 2.76}, "neighbours": {"Zn": "9 Zn (1 at 2.74, 4 at 2.75 and 4 at 2.76 Å) and 3 Al at 2.76 Å [cuboctahedron]", "Al": "12 Zn at 2.76 Å [cuboctahedron]"}, "shortest_distances_of_other_pairs_Å": {"Al–Al": 3.89}, "lowest_mixture_of_other_formulas": [{"formula": "Zn", "share_of_atoms": 0.8}, {"formula": "Al", "share_of_atoms": 0.2}], "energy_above_that_mixture_meV_per_atom": 38}, "notes_on_the_results": {"notes": ["DFT reaches this structure both by itself and after a learned potential has taken the relaxation's first steps. No distortion of lower symmetry was looked for, except any that an order of spins or orbitals brings, so the crystal may be unstable against one.", "The crystal's relaxation began in space group C2/m with 5 atoms in the primitive cell, and ended within 0.03 Å of the higher symmetry of space group I4/m.", "Another structure of this formula, one from Alexandria in space group R-3m, lies 9 meV per atom below the crystal. That structure has a formation energy of 0.030 eV per atom and 14.8 Å³ per atom, and is listed with 5 atoms in its primitive cell. On its own mesh of k-points, that structure's gap is zero in r²SCAN.", "No lower state came from starting with parallel spins."]}, "run_times": {"relaxation_and_ground_state": ["The learned potential PET-MAD, first guess at the structure, which DFT may not use (5 atoms): 14 s on 4 vCPUs (AMD EPYC).", "r²SCAN single point, 5 runs (5 atoms): from 10 s (486 k-points, light settings) to 20 s (486 k-points, spin-polarised, light settings) on 4 vCPUs (Intel Xeon), summing to 70 s.", "r²SCAN relaxation, 2 runs (5 atoms): 6 s (576 k-points, 6 steps) and 11 s (1,215 k-points, 10 steps) on 16 vCPUs (AMD EPYC).", "r²SCAN relaxation, 2 runs (5 atoms): 21 s (245 k-points, 6 steps) and 28 s (200 k-points, 11 steps) on 4 vCPUs (Intel Xeon).", "r²SCAN single point with band energies (5 atoms, 640 k-points, bands at 811 k-points): 7 s on 16 vCPUs (AMD EPYC).", "Together these used 15 vCPU-minutes."]}}